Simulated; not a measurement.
{"formula": "ZrRu4Zn2Ge", "space_group": "P4/mmm", "property": "relaxed structure and formation energy", "method": {"name": "r²SCAN", "program": "dft", "known_error": "On alloys and other crystals with few anions or none in our tests, it missed measured formation enthalpies by 0.05 eV per atom and volumes by 1.5% on average. Its competing phases and elements may have used any of our builds. Put on one zero, their energies agreed within 0.13 meV per atom in nine of ten, but about one magnetic run in fifty ended in another state."}, "notes": ["A learned potential took the relaxation's first steps, and DFT finished it. No distortion of lower symmetry was looked for, except any that an order of spins or orbitals brings, so the crystal may be unstable against one.", "The hull is built from a list of measured and predicted phases of these elements, in the same method. Most of those were relaxed by a learned potential and then loosely by DFT, which in a few left the potential's cell as it was.", "In our tests the cohesive energies of 22 transition metals missed by 0.4 eV per atom on average, and a compound carries its elements' errors in proportion.", "The states at the Fermi level are averaged over about 0.1 eV.", "A label such as Zn1 counts that element's sites, in the structure's order.", "Our list of phases has no other structure of this formula, so none was compared."], "caution": "Some of these results are doubtful; see the notes after them.", "structure": {"cell": {"a": 4.316, "c": 6.167}, "sites": [["Zr", "1a", 0, 0, 0], ["Ru", "4i", 0, 0.5, 0.2707], ["Zn", "1b", 0, 0, 0.5], ["Zn", "1c", 0.5, 0.5, 0], ["Ge", "1d", 0.5, 0.5, 0.5]], "relaxed_in": "r²SCAN", "before_relaxation": {"source": "a calculated one from the Open Quantum Materials Database", "space_group": "P4/mmm", "cell": {"a": 4.345, "c": 6.245}, "sites": [["Zr", "1a", 0, 0, 0], ["Ru", "4i", 0, 0.5, 0.2703], ["Zn", "1b", 0, 0, 0.5], ["Zn", "1c", 0.5, 0.5, 0], ["Ge", "1d", 0.5, 0.5, 0.5]]}}, "values": {"formation_energy_eV_per_atom": -0.291, "energy_above_hull_meV_per_atom": 98, "cohesive_energy_eV_per_atom": 5.0, "band_gap_eV": 0.0, "states_at_fermi_level_per_eV_per_atom": 0.71, "unenhanced_sommerfeld_coefficient_mJ_per_K2_per_mol_of_atoms": 1.68, "density_g_per_cm3": 10.1, "volume_Å3_per_atom": 14.36, "magnetic_order": "ferromagnetic", "kind_of_order_is_decided_in_this_method": false, "net_moment_μB_per_formula_unit": 1.1, "dimensions_of_bonding": 3, "is_polar": false, "nearest_neighbours_Å": {"Ru–Ge": 2.58, "Ru–Zn": 2.58, "Zr–Ru": 2.73}, "neighbours": {"Zr": "8 Ru at 2.73 Å and 6 Zn (4 at 3.05 and 2 at 3.08 Å)", "Ru": "4 Zn (2 at 2.58 and 2 at 2.73 Å), 2 Ge at 2.58 Å, 2 Zr at 2.73 Å and 5 Ru (1 at 2.83 and 4 at 3.05 Å)", "Zn1": "8 Ru at 2.58 Å, 4 Ge at 3.05 Å and 2 Zr at 3.08 Å", "Zn2": "8 Ru at 2.73 Å, 4 Zr at 3.05 Å and 2 Ge at 3.08 Å", "Ge": "8 Ru at 2.58 Å and 6 Zn (4 at 3.05 and 2 at 3.08 Å)"}, "lowest_mixture_of_other_formulas": [{"formula": "Ru2ZrGe", "space_group": "Fm-3m", "share_of_atoms": 0.5, "formation_energy_eV_per_atom": -0.662, "structure_is_from": "the Materials Project"}, {"formula": "RuZn3", "space_group": "I4/mmm", "share_of_atoms": 0.333, "formation_energy_eV_per_atom": -0.175, "structure_is_from": "the Materials Project"}, {"formula": "Ru", "share_of_atoms": 0.167}], "energy_above_that_mixture_meV_per_atom": 98}, "notes_on_the_results": {"notes": ["The formation energy is relative to ω-Zr (lower in r²SCAN than its usual form), hcp Ru, hcp Zn and diamond Ge.", "The magnetic order is undecided, since the lowest states are too close to rank with confidence. DFT often gives a metal weak moments that the real one lacks, so this one's may not be real."]}, "run_times": {"relaxation_and_ground_state": ["The learned potential PET-MAD, first guess at the structure, which DFT may not use (8 atoms): 11 s on 4 vCPUs (AMD EPYC).", "r²SCAN single point, 14 runs: from 9 s (8 atoms, 392 k-points, light settings) to 43 s (16 atoms, 196 k-points, spin-polarised, light settings) on 4 vCPUs, summing to 5.7 min.", "r²SCAN single point, 5 runs (16 atoms, spin-polarised): from 13 s to 30 s (both of those: 200 k-points, light settings) on 16 vCPUs, summing to 97 s.", "r²SCAN relaxation, 4 runs: from 10 s (8 atoms, 360 k-points, spin-polarised, 5 steps) to 40 s (16 atoms, 384 k-points, spin-polarised, 4 steps) on 16 vCPUs (AMD EPYC), summing to 70 s.", "r²SCAN single point with band energies (8 atoms, 768 k-points, bands at 186 k-points, spin-polarised): 16 s on 16 vCPUs (AMD EPYC).", "Together these used 72 vCPU-minutes."]}}